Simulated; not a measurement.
{"formula": "La2GeS5", "space_group": "Pbam", "property": "band gap", "method": {"name": "HSE06, without phonons or spin–orbit coupling", "program": "dft", "known_error": "In our tests HSE06 closed several narrow gaps, of up to 0.3 eV, and an optical one of 0.75 eV. A zero can also be false where the real crystal has a lower symmetry."}, "notes": ["The calculation keeps the crystal's symmetry, so it could miss a gap that needs orbitals or charges to order, or atoms to pair."], "caution": "The crystal's structure or ground state is in some doubt; see the notes after the results.", "structure": {"cell": {"a": 8.007, "b": 11.087, "c": 3.938}, "sites": [["La", "4g", 0.0925, 0.3294, 0], ["Ge", "2b", 0, 0, 0.5], ["S", "2d", 0, 0.5, 0.5], ["S", "4g", 0.1824, 0.0607, 0], ["S", "4h", 0.1249, 0.8031, 0.5]], "relaxed_in": "r²SCAN", "starting_structure": "a guess, made by putting other elements into another crystal's structure, and relaxing or resizing it with learned potentials"}, "values": {"band_gap_eV": 0.0}, "ground_state": {"method": "r²SCAN", "program": "dft", "energy_above_hull_meV_per_atom": 120, "band_gap_eV": 0.0, "magnetic_order": "none"}, "notes_on_the_results": {"notes": ["The valence and conduction bands overlap, by at least 0.07 eV.", "The remaining notes are on the crystal's structure and ground state.", "The crystal lies 120 meV per atom above another structure of this formula, a measured one (COD 2107098) in space group P2_1/c.", "The ground state's bands, in r²SCAN, touch or overlap only slightly, and that functional can close a real gap."]}, "run_times": {"this_property": ["HSE06 single point with band energies (16 atoms, 48 k-points, bands at 4 k-points): 43 s on 16 vCPUs (Intel Xeon)."]}}